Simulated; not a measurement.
{"formula": "Mg3Rh2Ag3", "space_group": "P-62m", "property": "plasma frequency and Fermi velocity", "method": {"name": "r²SCAN", "program": "The DFT code and BoltzTraP2 26.3.1", "known_error": "In our tests on 28 metals, its plasma frequencies missed the measured ones by 13% in the median and were mostly too high, most of all in the magnets Fe and FeSn, at 1.7 and 2.6 times the measured."}, "notes": ["BoltzTraP2 interpolated the bands from 154 irreducible k-points. The sums over the Fermi surface are at 300 K, without spin–orbit coupling. The plasma frequency is Drude's, unscreened. All electrons are taken to have one mean free path λ, which isn't calculated. Correlations that make electrons heavier are left out."], "structure": {"cell": {"a": 7.056, "c": 3.131}, "sites": [["Mg", "3f", 0.411, 0, 0], ["Rh", "2d", "1/3", "2/3", 0.5], ["Ag", "3g", 0.7704, 0, 0.5]], "relaxed_in": "r²SCAN", "starting_structure": "a calculated one from the Alexandria database"}, "values": {"plasma_frequency_eV": 5.12, "rms_fermi_velocity_1e5_m_per_s": 7.24, "resistivity_times_mean_free_path_1e-16_ohm_m2": 14.7, "lowest_plasma_frequency_eV": 4.62, "highest_plasma_frequency_eV": 5.36, "resistivity_times_mean_free_path_along_best_axis_1e-16_ohm_m2": 13.7, "resistivity_times_mean_free_path_along_worst_axis_1e-16_ohm_m2": 17.4}, "ground_state": {"method": "r²SCAN", "program": "dft", "energy_above_hull_meV_per_atom": 115, "magnetic_order": "none"}, "notes_on_the_results": {"notes": ["The plasma frequency is 5.36 eV in the ab plane and 4.62 along c, with a root mean square of 5.12. On their own k-mesh, these sums have 0.32 states per eV and atom at the Fermi level.", "The resistivity times λ is 13.7 × 10⁻¹⁶ Ω m² in the ab plane and 17.4 along c, with a harmonic mean of 14.7."]}, "run_times": {"this_property": ["r²SCAN single point with band energies, 2 runs (8 atoms, 468 k-points): 30 s (bands at 64 k-points) and 45 s (bands at 154 k-points) on 4 vCPUs (Intel Xeon).", "r²SCAN single point with band energies (8 atoms, 468 k-points, bands at 320 k-points): 14 s on 16 vCPUs (AMD EPYC).", "BoltzTraP2, band interpolation and Boltzmann transport, 2 runs (8 atoms, 7 bands): 9 s (64 irreducible k-points) and 10 s (154 irreducible k-points) on 4 vCPUs (AMD EPYC).", "Together these used 10 vCPU-minutes."]}}